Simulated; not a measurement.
{"formula": "NaAg3HfSe4", "space_group": "P-43m", "property": "lattice thermal conductivity", "of": {"temperature_K": 600}, "method": {"name": "the phonons' Boltzmann equation with three-phonon, four-phonon and isotope scattering, and wave-like tunnelling between branches, on forces from r²SCAN+rVV10", "program": "The DFT code, phono3py 4.13 and FourPhonon 1.3, with our own scripts for the force constants", "known_error": "In our tests near 300 K, some in PBEsol, crystals that were too anharmonic for this method or had imaginary modes came out at 0.3 to 4 times the measured value."}, "notes": ["The crystal is taken as perfectly ordered, and any mixing of its elements on one kind of site, as in a solid solution, would usually lower the conductivity, and greatly if their masses differ widely.", "Wavevectors q are in the reciprocal axes of the conventional cell.", "The values leave out spin–orbit coupling.", "The remaining notes are on the crystal's structure and ground state.", "r²SCAN+rVV10 puts Cu's and Ag's filled d levels too high, so such a compound's gap is typically 0.6 to 1.1 eV too narrow, and can close."], "caution": "Some of these results are doubtful; see the notes after them.", "structure": {"cell": {"a": 6.258}, "sites": [["Na", "1a", 0, 0, 0], ["Ag", "3c", 0, 0.5, 0.5], ["Hf", "1b", 0.5, 0.5, 0.5], ["Se", "4e", 0.2659, 0.2659, 0.2659]], "relaxed_in": "r²SCAN+rVV10", "starting_structure": "a calculated one from the Open Quantum Materials Database"}, "values": {"conductivity_W_per_m_K": null}, "ground_state": {"method": "r²SCAN+rVV10", "program": "dft", "energy_above_hull_meV_per_atom": 71, "magnetic_order": "none"}, "notes_on_the_results": {"notes": ["The conductivity isn't settled, since in displacements as large as thermal motion's at 600 K the cubic forces are 31.6% of the harmonic ones, and we trust force constants of the lattice at rest only up to 30%. The fitted force constants give no imaginary phonon.", "Its phonons' widths are on average 18.6% of their frequencies, counting none as over 100%, where we trust this perturbation theory only up to 8%. Without four-phonon scattering, whose calculated rates are unsure once they are so high, the mean width would be 6.9%. The solution itself came to 0.33 W/(m K), as a mean over directions. That and the figures below may be far off, and count as no values. In our tests, crystals that were too anharmonic mostly came out at 0.4 to 0.9 times their measured conductivities, but CuI at 4 times. The force constants were fitted to the forces in 72 randomly displaced supercells, with Born charges found by perturbation theory with r²SCAN.", "The heat capacity is 1.51 MJ/(m³ K). In displacements as large as classical thermal motion's, the cubic forces are 32% of the harmonic ones. The strongest bonds set that figure, which says little of a loosely held atom. Over all the modes, most of which carry little heat, the phonons' widths are on average 18.6% of their frequencies, and would be 6.9% without four-phonon scattering. Four-phonon collisions make 53% of the scattering of those that carry the heat.", "Half of the heat is carried by phonons below 18 cm⁻¹, and nine tenths below 75, in a spectrum that reaches 251 and whose widest gap runs from 165 to 225. Half is carried by free paths of over 3.8 nm, in modes that hold 0.80% of the heat capacity. Half is carried by phonons that are faster than 1.1 km/s, and half by those that live longer than 3.2 ps. These medians follow whichever modes still carry the heat, so more scattering can raise them.", "By frequency, in steps of 10 cm⁻¹ from zero, the shares of the heat are 13, 45, 9, 9, 10, 3, 0, 4 and 4%, with 4% above 90. By branch, counted from the lowest at each wavevector, the first 6 carry 24, 26, 16, 4, 9 and 9%, and the other 21 together 11%.", "These are the 8 modes with the largest shares of the heat on this mesh of 1,331 wavevectors, each with its number of equivalent wavevectors, its frequency, speed and lifetime, and their joint share: branch 3 at q = (1/11, 0, 0), ×6, 15 cm⁻¹, 3.0 km/s, 14 ps, 10.0%; branch 1 at q = (1/11, 1/11, 0), ×12, 7 cm⁻¹, 1.1 km/s, 32 ps, 5.3%; branch 2 at q = (1/11, 1/11, 0), ×12, 11 cm⁻¹, 1.6 km/s, 14 ps, 4.7%; branch 2 at q = (2/11, 1/11, 0), ×24, 14 cm⁻¹, 1.7 km/s, 6.6 ps, 4.1%; branch 3 at q = (1/11, 1/11, 0), ×12, 19 cm⁻¹, 2.5 km/s, 3.8 ps, 3.5%; branch 1 at q = (1/11, 0, 0), ×6, 5 cm⁻¹, 0.91 km/s, 48 ps, 3.1%; branch 2 at q = (1/11, 0, 0), ×6, 5 cm⁻¹, 0.91 km/s, 48 ps, 3.1%; branch 2 at q = (2/11, 1/11, 1/11), ×24, 17 cm⁻¹, 1.4 km/s, 6.3 ps, 2.4%. The modes nearest Γ also stand for the longer waves that the mesh misses, so their shares, and those of the lowest frequencies, depend on the mesh. The four-phonon rates are sampled at random, so the lifetime and share of a mode that is scattered mostly that way can be far off.", "It would be 94% higher without four-phonon scattering, the same with one isotope of each element, and 1% lower by relaxation times, which treat every collision as resisting the flow. Tunnelling between modes gives 47% of it, or 0.16 W/(m K), which is left out of the shares of the heat above. Our own correction for the longest sound waves, which phono3py's mesh samples poorly, gives 7% of the conductivity. In grains of 100 nm, whose walls scatter every phonon, it is 0.31 W/(m K), or 94% as much. That includes 0.16 W/(m K) of tunnelling, which was calculated again with the walls' scattering added to the modes' widths. Of the heat in those grains, tunnelling aside, half is carried below 20 cm⁻¹ and nine tenths below 78, and the lowest three branches carry 62%. Tunnelling isn't calculated again for the mean values without four-phonon scattering and with one isotope of each element, but is held at 0.16 W/(m K).", "By the fitted force constants, the lowest optical mode at Γ is 28 cm⁻¹, with 75% of its kinetic energy on Ag and 25% on Se; and the lowest mode of the waves that double the cell, at M, is 7 cm⁻¹, with 67% of its kinetic energy on Ag and 33% on Se. Under 40 cm⁻¹ the fit can be off by tens of cm⁻¹, and can hide a weak instability. A mode can be low because its atoms are heavy, so these shares needn't show which atom is held most loosely.", "At 600 K its phonons are strongly damped. Heat then also shifts their frequencies, which is left out, and can change the value by a third or more.", "In its harmonic spectrum, by frozen waves, a mode at Γ or on the zone's boundary is too soft, beside the calculation's noise, to be sure of its frequency or that it's real."]}, "run_times": {"this_property": ["Drawing of randomly displaced supercells: 1 s on 4 vCPUs (AMD EPYC).", "r²SCAN+rVV10 single point, 64 runs: from 6 s (36 atoms, 2×2×2 k-mesh) to 49 s (45 atoms, 18 k-points) on 16 vCPUs, summing to 17 min.", "r²SCAN+rVV10 single point, 12 runs (27 atoms): from 14 s (2×2×2 k-mesh) to 18 s (9 k-points) on 4 vCPUs (AMD EPYC), summing to 3.1 min.", "r²SCAN DFPT permittivity and Born charges with their ground state (9 atoms, 54 k-points, further k-points of its own for the field's response): 21 s on 4 vCPUs (AMD EPYC).", "phono3py and FourPhonon, phonon Boltzmann transport with three-phonon scattering and randomly sampled four-phonon processes, after a fit of force constants to given forces (9 atoms, 1,331 three-phonon q-points): 77 s on 16 vCPUs (AMD EPYC).", "Together these used 5.0 vCPU-hours."]}}